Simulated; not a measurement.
{"formula": "NaFe(AsO4)F", "space_group": "C2/c", "property": "magnetic ground state among collinear orders", "method": {"name": "r²SCAN+U (U = 2.5 eV on Fe)", "program": "dft", "known_error": "On oxides and halides with a U in our tests, it told rightly whether a magnet has a net moment or is an antiferromagnet in 158 of 184, missed measured ordered moments by 0.3 μB on average, and gave an order to 10 of 11 that really have none. Its competing phases and elements may have used any of our builds. Put on one zero, their energies agreed within 0.13 meV per atom in nine of ten, but about one magnetic run in fifty ended in another state."}, "notes": ["The moments are spins alone, and a site's is that within a sphere whose radius is about 0.4 of its atom's shortest bond.", "A label such as O1 counts that element's sites, in the structure's order.", "In our tests on oxides, the gap in r²SCAN with a U missed measured ones by 0.5 eV on average, and was about as often too wide as too narrow."], "caution": "Some of these results are doubtful; see the notes after them.", "values": {"magnetic_order": "antiferromagnetic", "kind_of_order_is_decided_in_this_method": true, "net_moment_μB_per_formula_unit": 0.0, "site_moments_μB": {"Fe": [4.04, -4.04], "O1": [0.07, -0.07], "O2": [0.08, -0.08]}, "list_of_orders": [{"order": "the ground state's order (spins opposed in all of the Fe–Fe pairs at 3.68 Å and all at 5.51 Å)", "energy_meV_per_magnetic_atom": -44}, {"order": "spins opposed in all of the Fe–Fe pairs at 3.68 Å and none at 5.51 Å", "energy_meV_per_magnetic_atom": -40}, {"order": "spins opposed in all of the Fe–Fe pairs at 3.68 Å and half at 5.51 Å", "energy_meV_per_magnetic_atom": -39}, {"order": "spins opposed in half of the Fe–Fe pairs at 3.68 Å and all at 5.51 Å", "energy_meV_per_magnetic_atom": -27}, {"order": "parallel spins", "energy_meV_per_magnetic_atom": 0}]}, "structure": {"cell": {"a": 6.723, "b": 8.735, "c": 7.353, "beta": 115.83}, "sites": [["Na", "4e", 0, 0.3333, 0.25], ["Fe", "4a", 0, 0, 0], ["As", "4e", 0, 0.686, 0.25], ["O", "8f", 0.1105, 0.2059, 0.6259], ["O", "8f", 0.1905, 0.433, 0.9168], ["F", "4e", 0, 0.079, 0.25]], "relaxed_in": "r²SCAN+U (U = 2.5 eV on Fe)", "starting_structure": "a calculated one from the Materials Project"}, "ground_state": {"method": "r²SCAN+U", "program": "dft", "energy_above_hull_meV_per_atom": 0}, "notes_on_the_results": {"notes": ["By their coarse meshes of k-points, the list's energies can be several meV off.", "Spins are opposed in all of the Fe–Fe pairs at 3.68 Å. The spins form alternating (1 0 −1) layers, 3.0 Å apart.", "This is the lowest state found from ten collinear starts. The list's distances and energies, per Fe, are from rougher runs with fewer k-points, on the structure relaxed from parallel spins. With the two compared states relaxed and with the full k-points, this state lies 45 meV per Fe below parallel spins. The list leaves out further states, from −25 up."]}}